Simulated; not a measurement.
{"formula": "Ca4S3Cl2", "space_group": "C2/m", "property": "electric field gradients and quadrupole couplings", "method": {"name": "r²SCAN+rVV10", "program": "dft", "known_error": "In our tests on 74 crystals, 83 quadrupole couplings of various elements lay typically 10% from the measured ones, and within 25% four times in five, though small ones can be far off."}, "notes": ["The gradients are for atoms at rest. Vzz is the tensor's principal value of largest size. A coupling is the size of eQVzz/h, for the isotope's tabulated quadrupole moment Q (Stone, IAEA, INDC(NDS)-0833, 2021). A site's number counts its element's sites in the structure's order.", "The remaining notes are on the crystal's structure and ground state.", "The gap in r²SCAN+rVV10 is typically 20 to 30% too narrow, by our tests."], "structure": {"cell": {"a": 13.393, "b": 3.996, "c": 10.035, "beta": 121.57}, "sites": [["Ca", "4i", 0.2164, 0, 0.2911], ["Ca", "4i", 0.4005, 0, 0.1012], ["S", "2a", 0, 0, 0], ["S", "4i", 0.1954, 0, 0.8038], ["Cl", "4i", 0.3816, 0, 0.6134]], "relaxed_in": "r²SCAN+rVV10", "starting_structure": "a calculated one from the Alexandria database"}, "values": {"sites": {"Ca1": {"Vzz_1e21_V_per_m2": 1.13, "asymmetry": 0.51, "isotope": "43Ca", "quadrupole_coupling_size_MHz": 1.11, "highest_NQR_line_MHz": 0.232}, "Ca2": {"Vzz_1e21_V_per_m2": 0.76, "asymmetry": 0.05, "isotope": "43Ca", "quadrupole_coupling_size_MHz": 0.749, "highest_NQR_line_MHz": 0.16}, "S1": {"Vzz_1e21_V_per_m2": 0.49, "asymmetry": 0.26, "isotope": "33S", "quadrupole_coupling_size_MHz": 0.82, "highest_NQR_line_MHz": 0.415}, "S2": {"Vzz_1e21_V_per_m2": -0.42, "asymmetry": 0.04, "isotope": "33S", "quadrupole_coupling_size_MHz": 0.707, "highest_NQR_line_MHz": 0.354}, "Cl": {"Vzz_1e21_V_per_m2": 2.04, "asymmetry": 0.29, "Vzz_axis": "towards a neighbouring Ca", "isotope": "35Cl", "quadrupole_coupling_size_MHz": 4.04, "highest_NQR_line_MHz": 2.05}}}, "ground_state": {"method": "r²SCAN+rVV10", "program": "dft", "energy_above_hull_meV_per_atom": 54, "magnetic_order": "none"}, "notes_on_the_results": {"notes": ["By Löwdin's projections, Cl's p orbital along the axis of Vzz holds 1.82 electrons, and the two across it 1.85 each on average. These counts move charge from anions to cations, so they compare only between sites with like neighbours, and to about 0.03 electron. In our tests an imbalance of under 0.2 electron followed the gradient poorly."]}, "run_times": {"this_property": ["r²SCAN+rVV10 single point with electric field gradients (9 atoms, 180 k-points): 26 s on 4 vCPUs (Intel Xeon).", "r²SCAN+rVV10 single point (9 atoms, 180 k-points): 38 s on 4 vCPUs (Intel Xeon).", "Together these used 4.3 vCPU-minutes."]}}